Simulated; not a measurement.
{"formula": "MoRh6Pd", "space_group": "P4/mmm", "property": "band gap", "method": {"name": "HSE06, without phonons or spin–orbit coupling", "program": "dft", "known_error": "In our tests HSE06 closed several narrow gaps, of up to 0.3 eV, and an optical one of 0.75 eV. A zero can also be false where the real crystal has a lower symmetry."}, "values": {"band_gap_eV": 0.0}, "structure": {"cell": {"a": 3.834, "c": 7.638}, "sites": [["Mo", "1a", 0, 0, 0], ["Rh", "1c", 0.5, 0.5, 0], ["Rh", "1d", 0.5, 0.5, 0.5], ["Rh", "4i", 0, 0.5, 0.2424], ["Pd", "1b", 0, 0, 0.5]], "relaxed_in": "r²SCAN", "starting_structure": "a calculated one from the Alexandria database"}, "ground_state": {"method": "r²SCAN", "program": "dft", "energy_above_hull_meV_per_atom": 33, "band_gap_eV": 0.0, "magnetic_order": "none"}, "run_times": {"this_property": ["HSE06 single point with band energies (8 atoms, 128 k-points, bands at 4 k-points): 19 s on 16 vCPUs (AMD EPYC)."]}}